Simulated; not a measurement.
{"subject": "A step of wet etching: the Ge–H bond of GeH(SiH₃)₂–H, attacked in water by HF₂⁻ with NH₄⁺, with 3 further water molecules", "context": "The cluster is a free molecule that stands for one site of SiGe, with no lattice to hold it. The etchant is met in buffered HF. Clusters and etchants are crossed systematically, so this needn't be a workable etch, and one step's rate isn't a film's etch rate.", "cluster_smiles": "[SiH3][GeH:1]([SiH3])[H:2]", "etchant_smiles": "[F-:3].F.[NH4+]", "numbered_atoms": "1 is the centre, 2 leaves it, and 3 or an atom like it attacks. Protons on N, O, S and halogens are free to move, so the names are of the starting forms.", "total_charge": 0, "method": {"search": "A learned potential (OrbMol-v2), with a correction for the solvent that we fitted to DFT, searched at random for the complexes, intermediates and saddles, with protons passing directly or by way of the other molecules. It kept only paths on which the named etchant breaks the named bond, though a water may bind the centre too, and which leave the cluster's other bonds whole. So an attack by another of the molecules, on another bond or on a capping group may be faster. Most of that search ran on a quicker network that we taught to copy the potential, which then refined the lowest. All structures are closed shells, so no path by way of radicals, or of the solid's own electrons and holes, was searched.", "structures_and_vibrations": "B3LYP-D4 in PySCF, in a C-PCM continuum of water with SMD's radii (but at least 2 Å for metals), then converged the lowest candidates, followed each saddle downhill to both its ends by relaxations in short steps, and gave the vibrations, by differences of its forces. Its basis is def2-SVP on H to F, and def2-TZVP on heavier atoms without the main groups' f functions, with diffuse functions on N, chalcogens and halogens. Every structure, vibration and energy here is from DFT or beyond. ", "energies": "Final energies are single points by PySCF, in the def2-TZVPD basis with density fitting, in SMD's continuum of water at 25 °C, with SMD18's radii for Br and I and at least 2 Å for each metal. Elements past Kr have def2's scalar-relativistic core potentials, and there is no other relativity, no spin–orbit coupling and no counterpoise correction. The second continuum is C-PCM, with 1.2 times the van der Waals radii (1.32 Å for H, and at least 2.4 Å for metals) and no surface tensions. The values in a vacuum are on the same structures. There most ions with two or more negative charges don't bind their last electrons, which only the basis holds in. CCSD(T) is a composite estimate of its basis limit in a vacuum, with ωB97M-V's solvation energy added: Hartree–Fock in quadruple zeta, MP2's correlation extrapolated from triple and quadruple zeta (both by PySCF), and Psi4's DLPNO-CCSD(T) less its local MP2 in triple zeta, with its normal cut-offs, but for a tight one on pairs and looser ones on triples. The bases are jun-cc-pV(n+d)Z for H, B to F and Al to Cl, cc-pwCVnZ for the d block, and aug-cc-pwCVnZ less its highest diffuse shell for the heavier p block, with core potentials from Cu on. The d block's outer cores and the heavier p block's d shells are correlated, and other cores are frozen. On 14 small reactions of ours, the local approximation was 0.014 eV (0.6% of their mean size) from canonical CCSD(T) on average, and at most 0.04 eV (3%), and bound every complex a little too weakly.", "charges_and_bond_orders": "Charges, Wiberg's bond orders (both in intrinsic atomic orbitals) and frontier levels are ωB97M-V's in SMD. Atoms are numbered by their lines in that point's own structure, and angles are in degrees.", "free_energies": "A free energy adds to each method's energy the zero-point and thermal terms of a rigid rotor and harmonic oscillator, with Grimme's free-rotor entropy for soft modes, at 1 mol/L. Each state is the lowest arrangement that was found for it, with no symmetry number or entropy of conformers, so values are for one bond. Changes of conformer and of hydrogen bonds, the moves of protons away from an intermediate's centre or within the reactants' and products' complexes, and a metal's uptake of water are all taken to be fast.", "barriers_and_rates": "The barrier is the largest rise in free energy along the path, from the separate reactants, their complex, or any intermediate that is reached before that rise's top. B3LYP-D4, with estimated thermal terms, judges which minima off the path are so reached. But where such a minimum seemed deep enough to raise the barrier, and its way in lay within about 30 kJ/mol of that top, ωB97M-V at 25 °C settles it for all methods. Every method's barrier is along the path that is lowest by ωB97M-V, which needn't be its own lowest. Rates are Eyring's, with no tunnelling or recrossing. The continuum is that of pure water at 25 °C at every temperature, which is a rough stand-in for a hot or concentrated bath, and its own entropy is counted in the energy. Bringing molecules together costs a gas's entropy here, so a barrier from the separate reactants probably grows too fast with temperature, by roughly 15 kJ/mol in 100 K, and these rates give no reliable activation energy."}, "known_errors": "These calculations missed their check against measurements, in every method. On 31 measured rates of molecules in water, ωB97M-V's barriers are 13 kJ/mol (17%) off on average, which is over a hundredfold in rate. It orders 49 of 53 clearly different pairs of molecules' rates rightly, but its differences are about as far off as the measured ones are large. Against 19 etch rates of Si, Ge and their compounds, each taken as one site's barrier, it's 27 kJ/mol (30%) off, and orders only 16 of 21 clear pairs rightly, so it doesn't predict selectivities. Its 22 activation energies are 30 kJ/mol (51%) too low on average. No molecule tested an oxidation, fluoride's attack on Si, or any bond of Si or Ge but Si–O, and nothing tested HfO₂, ZrO₂, a low-k film or any III–V compound but AlN. For bonds of Ge, ωB97M-V rightly makes SiGe slower than Si in TMAH, but with a barrier 40 kJ/mol (46%) too high. That of Ge in H₂O₂ is 57 (83%) too high, which wrongly makes it slower than Si there, though it really etches far faster. In our own tests, three new searches in place of the one, with an earlier and less thorough way of following them up, moved 102 barriers by 4 kJ/mol (6%) on average, 13 of them by over 10, and by at most 26. Converging and vibrating the structures again in a triple-zeta basis on every atom moved 21 smaller cases' barriers by 1.2 kJ/mol (1.4%) on average, and by at most 4. The forces leave out the grid's response. Adding it, on a finer grid, moved 34 structures' free energies by 0.3 kJ/mol on average (0.4% of a typical barrier), and by at most 3.", "separate_reactants": {"about": "The zero of every level is the cluster alone at 1 mol/L, and the etchant together with its waters at 1 mol/L, each in the continuum. That leaves out the coming together of HF₂⁻ and NH₄⁺ from a dilute bath, whose free energy is +11 kJ/mol by ωB97M-V at 1 mol/L, from three waters round each.", "cluster": {"centre": "Ge2", "centre's_charge": 0.05, "centre's_neighbours": [{"atoms": "Ge2–H7", "group": "H, which leaves", "length_ang": 1.545, "bond_order": 0.97, "charge": -0.07}, {"atoms": "Ge2–Si1", "group": "SiH₃", "length_ang": 2.391, "bond_order": 1.0, "charge": 0.44, "angle_from_the_leaving_atom": 109}, {"atoms": "Ge2–Si3", "group": "SiH₃", "length_ang": 2.391, "bond_order": 1.0, "charge": 0.44, "angle_from_the_leaving_atom": 109}, {"atoms": "Ge2–H8", "group": "H", "length_ang": 1.545, "bond_order": 0.97, "charge": -0.07, "angle_from_the_leaving_atom": 107}], "highest_filled_eV": -9.633, "lowest_empty_eV": 1.108}, "etchant_with_its_waters": {"molecules": "HF₂⁻ + NH₄⁺ + 3 H₂O", "highest_filled_eV": -11.541}}, "mechanism": "direct: no adduct of the new group was found to lie on the path", "lowest_path_found": [{"point": "the reactants' complex", "molecules": "GeSi₂H₈ + HF₂⁻ + NH₄⁺ + 3 H₂O", "free_energy_at_25_C_kJ_per_mol": {"ωB97M-V": 26.4, "PBE0-D3(BJ)": 26.5, "r²SCAN-D4": 26.8, "LC-ωPBE-D3(BJ)": 24.6, "ωB97M-V in C-PCM": 36.5}, "energy_without_thermal_terms_by_ωB97M-V_kJ_per_mol": -24.7, "centre": "Ge2", "centre's_charge": 0.04, "centre's_neighbours": [{"atoms": "Ge2–H4", "group": "H, which leaves", "length_ang": 1.538, "bond_order": 0.97, "charge": -0.07}, {"atoms": "Ge2–Si1", "group": "SiH₃", "length_ang": 2.391, "bond_order": 1.0, "charge": 0.43, "angle_from_the_leaving_atom": 110}, {"atoms": "Ge2–Si3", "group": "SiH₃", "length_ang": 2.391, "bond_order": 1.0, "charge": 0.44, "angle_from_the_leaving_atom": 110}, {"atoms": "Ge2–H14", "group": "H", "length_ang": 1.546, "bond_order": 0.97, "charge": -0.07, "angle_from_the_leaving_atom": 107}]}, {"point": "saddle 1", "what": "Between the two ends of its descents, Ge2–F5 forms, Ge2–H4 breaks and H18 moves from F6 to H4.", "unstable_mode_per_cm": "532i", "that_mode_mostly_changes": ["F6–H18", "H4–H18", "Ge2–H4"], "free_energy_at_25_C_kJ_per_mol": {"ωB97M-V": 132.9, "PBE0-D3(BJ)": 132.1, "r²SCAN-D4": 119.6, "LC-ωPBE-D3(BJ)": 138.7, "ωB97M-V in C-PCM": 139.8}, "energy_without_thermal_terms_by_ωB97M-V_kJ_per_mol": 84.9, "centre": "Ge2", "centre's_charge": 0.34, "centre's_neighbours": [{"atoms": "Ge2–H4", "group": "H, which leaves", "length_ang": 1.851, "bond_order": 0.4, "charge": -0.23}, {"atoms": "Ge2–Si1", "group": "SiH₃", "length_ang": 2.389, "bond_order": 0.97, "charge": 0.46, "angle_from_the_leaving_atom": 90}, {"atoms": "Ge2–Si3", "group": "SiH₃", "length_ang": 2.387, "bond_order": 0.98, "charge": 0.45, "angle_from_the_leaving_atom": 93}, {"atoms": "Ge2–F5", "group": "F", "length_ang": 2.057, "bond_order": 0.3, "charge": -0.67, "hydrogen_bonds_accepted": 1, "angle_from_the_leaving_atom": 179}, {"atoms": "Ge2–H14", "group": "H", "length_ang": 1.533, "bond_order": 0.94, "charge": -0.08, "angle_from_the_leaving_atom": 91}], "other_changing_bonds": [{"atoms": "H4–H18", "length_ang": 0.994, "bond_order": 0.41}, {"atoms": "F6–H18", "length_ang": 1.177, "bond_order": 0.38}]}, {"point": "the products' complex", "molecules": "GeSi₂H₇F₂⁻ + NH₄⁺ + H₂ + 3 H₂O", "free_energy_at_25_C_kJ_per_mol": {"ωB97M-V": 19.4, "PBE0-D3(BJ)": 38.6, "r²SCAN-D4": 24.2, "LC-ωPBE-D3(BJ)": 27.1, "ωB97M-V in C-PCM": 25.6}, "energy_without_thermal_terms_by_ωB97M-V_kJ_per_mol": -14.5, "centre": "Ge2", "centre's_charge": 0.53, "centre's_neighbours": [{"atoms": "Ge2–H4", "group": "H₂, which leaves", "length_ang": 3.691, "bond_order": 0, "charge": 0.0}, {"atoms": "Ge2–Si1", "group": "SiH₃", "length_ang": 2.387, "bond_order": 0.97, "charge": 0.44}, {"atoms": "Ge2–Si3", "group": "SiH₃", "length_ang": 2.389, "bond_order": 0.97, "charge": 0.42}, {"atoms": "Ge2–F5", "group": "F", "length_ang": 2.176, "bond_order": 0.25, "charge": -0.65, "hydrogen_bonds_accepted": 2}, {"atoms": "Ge2–F6", "group": "F", "length_ang": 1.953, "bond_order": 0.41, "charge": -0.65, "hydrogen_bonds_accepted": 1}, {"atoms": "Ge2–H14", "group": "H", "length_ang": 1.537, "bond_order": 0.94, "charge": -0.09}]}], "barrier": {"at_25_C_kJ_per_mol": {"ωB97M-V": 132.9, "PBE0-D3(BJ)": 132.1, "r²SCAN-D4": 119.6, "LC-ωPBE-D3(BJ)": 138.7, "ωB97M-V in C-PCM": 139.8}, "range_over_the_methods_kJ_per_mol": 20.2, "that_range_as_percent_of_ωB97M-V's_barrier": 15, "by_ωB97M-V_it_runs": "from the separate reactants to saddle 1", "its_parts_by_ωB97M-V_kJ_per_mol": {"energy_in_a_vacuum": 123.0, "the_continuum": -38.1, "zero_point_energy": -1.7, "thermal_enthalpy": 1.9, "minus_T_times_entropy": 47.8}, "the_same_rise_by_the_structures'_B3LYP-D4_kJ_per_mol": 134.8}, "rates": [{"celsius": 25, "barrier_by_ωB97M-V_kJ_per_mol": 132.9, "log10_of_the_rate_per_second_with_1_mol_per_L_of_etchant_with_its_parts_together": {"ωB97M-V": -10.5, "PBE0-D3(BJ)": -10.4, "r²SCAN-D4": -8.2, "LC-ωPBE-D3(BJ)": -11.5, "ωB97M-V in C-PCM": -11.7}}, {"celsius": 80, "barrier_by_ωB97M-V_kJ_per_mol": 142.2, "log10_of_the_rate_per_second_with_1_mol_per_L_of_etchant_with_its_parts_together": {"ωB97M-V": -8.2, "PBE0-D3(BJ)": -8.1, "r²SCAN-D4": -6.2, "LC-ωPBE-D3(BJ)": -9.0, "ωB97M-V in C-PCM": -9.2}}], "net_reaction": {"about": "That bond's reaction with the neutral reagent, between separate molecules in the continuum with no explicit water, each at 1 mol/L but for water, which is pure. Against eight measured equilibria, ωB97M-V's net reactions are 28 kJ/mol (109%) too favourable for the four in which HF replaces a borate's OH, and 6 (47%) off on average for the rest. Against the NBS tables (Wagman et al., J. Phys. Chem. Ref. Data 11, Suppl. 2, 1982), ωB97M-V in SMD hydrates a lone HF 14 kJ/mol (43%) too weakly, and a water 4 kJ/mol (16%) too strongly, which by itself makes the side with HF too high.", "smiles": "F + [SiH3][GeH2][SiH3] >> [F][GeH]([SiH3])[SiH3] + [H][H]", "free_energy_at_25_C_kJ_per_mol": {"ωB97M-V": -20.9, "PBE0-D3(BJ)": -12.3, "r²SCAN-D4": -25.2, "LC-ωPBE-D3(BJ)": -15.5, "CCSD(T)": -12.2, "ωB97M-V in C-PCM": -22.3}, "energy_without_thermal_terms_by_ωB97M-V_kJ_per_mol": -15.8}, "starts_in_the_search": 10781, "series": ["Ge–H, with H or SiH₃ on the centre, in which what changes is the number of SiH₃ groups on the centre", "MH–H with two M′H₃ groups, in which what changes is the elements M and M′", "GeH(SiH₃)₂–H with each etchant"], "structures_ang": {"the separate cluster": ["Si -1.481 -1.152 -0.720", "Ge -0.502 0.791 0.270", "Si 1.864 0.550 0.514", "H -1.223 -2.344 0.131", "H -2.951 -0.991 -0.875", "H -0.888 -1.396 -2.061", "H -0.806 2.025 -0.609", "H -1.141 1.042 1.655", "H 2.465 1.764 1.126", "H 2.170 -0.618 1.382", "H 2.494 0.328 -0.813"], "the reactants' complex": ["Si -1.295 -2.204 -1.504", "Ge -0.253 -0.086 -1.884", "Si -1.868 1.618 -2.330", "H 0.596 0.316 -0.666", "F 3.500 0.525 0.301", "F 2.050 1.421 1.856", "N 0.640 -0.935 2.082", "O -0.273 2.533 1.131", "O 2.460 -2.018 0.124", "O -1.859 0.336 1.598", "H -2.263 -2.112 -0.380", "H -2.033 -2.631 -2.722", "H -0.287 -3.246 -1.174", "H 0.702 -0.211 -3.093", "H -2.853 1.694 -1.219", "H -2.604 1.311 -3.586", "H -1.219 2.947 -2.478", "H 1.100 -1.491 1.333", "H 1.185 -0.052 2.184", "H 2.841 0.962 1.009", "H 0.645 -1.462 2.961", "H -0.337 -0.675 1.827", "H -0.435 3.278 1.728", "H 0.614 2.181 1.393", "H 2.891 -1.137 0.079", "H 2.133 -2.182 -0.773", "H -1.380 1.176 1.386", "H -2.399 0.145 0.817"], "saddle 1": ["Si -3.292 0.976 -1.733", "Ge -1.206 0.164 -0.900", "Si -0.088 -1.682 -1.921", "H -2.096 -0.906 0.321", "F -0.254 1.384 -2.256", "F -1.083 -1.424 2.169", "N 0.501 0.753 2.873", "O 2.474 0.366 0.910", "O 2.211 1.698 -1.438", "O 1.470 -2.251 1.335", "H -3.375 2.444 -1.517", "H -4.453 0.328 -1.071", "H -3.365 0.708 -3.192", "H -0.535 0.938 0.241", "H 1.381 -1.482 -1.873", "H -0.508 -1.727 -3.347", "H -0.434 -2.978 -1.287", "H -1.617 -1.129 1.163", "H 0.010 1.650 2.798", "H -0.165 -0.028 2.693", "H 1.270 0.707 2.160", "H 0.894 0.664 3.816", "H 3.392 0.502 1.189", "H 2.384 0.841 0.041", "H 2.787 1.317 -2.118", "H 1.287 1.590 -1.791", "H 1.854 -1.376 1.117", "H 0.557 -2.046 1.615"], "the products' complex": ["Si -2.705 0.223 -1.560", "Ge -0.796 0.491 -0.153", "Si 1.406 0.220 -1.040", "H -0.360 1.689 -3.617", "F -0.768 -1.682 -0.049", "F -0.766 2.444 -0.109", "N 0.682 -2.015 2.184", "O -0.617 -3.188 -2.223", "O 0.982 2.943 1.852", "O 1.852 0.489 2.777", "H -3.753 -0.555 -0.848", "H -3.275 1.534 -1.965", "H -2.310 -0.525 -2.782", "H -1.012 0.415 1.366", "H 2.210 -0.677 -0.172", "H 1.311 -0.399 -2.387", "H 2.111 1.522 -1.166", "H -0.974 -2.636 -2.935", "H 1.433 -2.702 2.061", "H 0.099 -2.304 2.977", "H 0.095 -1.969 1.311", "H 1.098 -1.073 2.382", "H -0.410 2.280 -3.140", "H -0.675 -2.617 -1.418", "H 0.535 3.424 2.564", "H 0.305 2.848 1.140", "H 1.512 1.348 2.422", "H 2.789 0.472 2.528"]}, "run_times": ["search by a learned potential (OrbMol-v2) plus a model of solvation (28 atoms): 926 s on 32 vCPUs (Intel Xeon).", "convergence of saddles, with the descents to their ends, by B3LYP-D4 in C-PCM water, in PySCF (28 atoms): 668 s on 8 vCPUs (AMD EPYC).", "relaxation of the lowest candidates by B3LYP-D4 in C-PCM water, in PySCF, 2 runs (28 atoms): 653 to 758 s each on 8 vCPUs (Intel Xeon).", "vibrations by B3LYP-D4 in C-PCM water, in PySCF, 4 runs (17 to 28 atoms): 161 to 1,184 s each on 16 vCPUs (AMD EPYC).", "search by a learned potential (OrbMol-v2) plus a model of solvation, 3 runs (11 to 17 atoms): 16 to 483 s each on 16 vCPUs (AMD EPYC).", "relaxation of the lowest candidates by B3LYP-D4 in C-PCM water, in PySCF, 5 runs (2 to 17 atoms): 12 to 150 s each on 4 vCPUs (AMD EPYC).", "vibrations by B3LYP-D4 in C-PCM water, in PySCF, 4 runs (2 to 11 atoms): 4 to 193 s each on 4 vCPUs (AMD EPYC).", "search by a learned potential (OrbMol-v2) plus a model of solvation, 2 runs (2 atoms): 11 to 13 s each on 4 vCPUs (AMD EPYC).", "def2-TZVPD single points in PySCF, in four functionals in SMD water, and in ωB97M-V also in C-PCM and a vacuum, 8 runs (2 to 28 atoms): 5 to 851 s each on 4 vCPUs (AMD EPYC)."]}